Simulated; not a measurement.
{"formula": "NbPd9Au2", "space_group": "P4/mmm", "property": "plasma frequency and Fermi velocity", "method": {"name": "r²SCAN", "program": "The DFT code and BoltzTraP2 26.3.1", "known_error": "In our tests on 28 metals, its plasma frequencies missed the measured ones by 13% in the median and were mostly too high, most of all in the magnets Fe and FeSn, at 1.7 and 2.6 times the measured."}, "notes": ["The sums over the Fermi surface are at 300 K, without spin–orbit coupling. The plasma frequency is Drude's, unscreened. All electrons are taken to have one mean free path λ, which isn't calculated. Correlations that make electrons heavier are left out."], "caution": "Some of these results are doubtful; see the notes after them.", "structure": {"cell": {"a": 3.954, "c": 11.88}, "sites": [["Nb", "1a", 0, 0, 0], ["Pd", "1c", 0.5, 0.5, 0], ["Pd", "2e", 0, 0.5, 0.5], ["Pd", "2h", 0.5, 0.5, 0.3282], ["Pd", "4i", 0, 0.5, 0.1588], ["Au", "2g", 0, 0, 0.3336]], "relaxed_in": "r²SCAN", "starting_structure": "a calculated one from the Alexandria database"}, "values": {"plasma_frequency_eV": 3.35, "rms_fermi_velocity_1e5_m_per_s": 2.79, "resistivity_times_mean_free_path_1e-16_ohm_m2": 14.9, "lowest_plasma_frequency_eV": 3.17, "highest_plasma_frequency_eV": 3.44, "resistivity_times_mean_free_path_along_best_axis_1e-16_ohm_m2": 14.2, "resistivity_times_mean_free_path_along_worst_axis_1e-16_ohm_m2": 15.3}, "ground_state": {"method": "r²SCAN", "program": "dft", "energy_above_hull_meV_per_atom": 27, "magnetic_order": "none"}, "notes_on_the_results": {"notes": ["The plasma frequency is 3.44 eV in the ab plane and 3.17 along c, with a root mean square of 3.35. On their own k-mesh, these sums have 0.85 states per eV and atom at the Fermi level.", "The resistivity times λ is 15.3 × 10⁻¹⁶ Ω m² in the ab plane and 14.2 along c, with a harmonic mean of 14.9.", "A check of the slopes at some points suggests that the interpolation makes the plasma frequency about 6% too low."]}, "run_times": {"this_property": ["r²SCAN single point with band energies (12 atoms, 256 k-points, bands at 56 k-points): 35 s on 4 vCPUs (Intel Xeon).", "r²SCAN single point with band energies, 37 runs (12 atoms, 256 k-points): from 13 s (bands at 126 k-points) to 67 s (bands at 685 k-points) on 16 vCPUs, summing to 21 min.", "BoltzTraP2, band interpolation and Boltzmann transport, 5 runs (12 atoms): from 5 s (11 bands, 56 irreducible k-points) to 35 s (12 bands, 1,800 irreducible k-points) on 4 vCPUs (AMD EPYC), summing to 65 s.", "BoltzTraP2, band interpolation and Boltzmann transport, 2 runs (12 atoms, 12 bands): 2.2 min (4,800 irreducible k-points) and 16 min (13,311 irreducible k-points) on 32 vCPUs.", "Together these used 15 vCPU-hours."]}}